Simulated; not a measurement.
{"formula": "GeSiO4", "space_group": "P3_121", "property": "point defect", "of": {"defect": "V on Ge's site"}, "method": {"name": "HSE06 supercell at one k-point, with the atoms held where r²SCAN left them after a search in PBEsol, and corrected for its size", "program": "VASP 6.6.1, with our DFT code for the band gap and the permittivities, and pydefect 0.10.1 for the correction", "known_error": "Twelve levels of V to Ni in five semiconductors, none an oxide or halide, lay 0.2 eV too near the valence band on average and up to 0.75."}, "notes": ["Charges from +1 to −1 were calculated, in a supercell of 72 atoms whose images lie 9.9 Å apart. There, at one mean-value k-point, away from Γ, VASP relaxed 13 defect structures with PBEsol, and then, with r²SCAN, the best at each charge that the defect held. A relaxation stops, often at its first step in the second functional, once it is predicted to gain under 4 meV more in the first or 8 meV in the second, and that gain is counted. One that runs out of steps may have up to 50 meV left. The size correction (after Kumagai and Oba) uses a static permittivity of 5.1 to 5.3 by axis.", "Where V has a partly filled d or f shell, its levels are less sure, since its structures and spins are r²SCAN's, and a hybrid too can misplace such a shell.", "Only the nearest neighbours are listed, so longer bonds may be left out.", "The remaining notes are on the crystal's structure and ground state.", "The gap in r²SCAN is typically 20 to 30% too narrow, by our tests."], "caution": "Some of these results are doubtful; see the notes after them.", "structure": {"cell": {"a": 4.95, "c": 11.063}, "sites": [["Ge", "3a", 0.4577, 0, "1/3"], ["Si", "3b", 0.4588, 0, "5/6"], ["O", "6c", 0.1063, 0.7015, 0.2791], ["O", "6c", 0.1254, 0.7195, 0.7867]], "relaxed_in": "r²SCAN", "starting_structure": "an ordered model of a disordered alloy, made by putting other elements into a structure from the Materials Project or the Crystallography Open Database and relaxing it with the learned potential PET-OMat"}, "values": {"host_band_gap_eV": 6.5, "stable_charges": [1, 0, -1], "transition_levels": [{"charges": "+1/0", "above_valence_band_eV": 2.93, "below_conduction_band_eV": 3.58}, {"charges": "0/-1", "above_valence_band_eV": 4.7, "below_conduction_band_eV": 1.8}]}, "ground_state": {"method": "r²SCAN", "program": "our DFT code", "energy_above_hull_meV_per_atom": 41, "magnetic_order": "none"}, "notes_on_the_results": {"notes": ["VASP then ran HSE06 on three of the defect's structures and on the perfect cell, with the atoms held. Those are the states that were stable in r²SCAN or might become so, and the hybrid hasn't tested any other charge. The valence-band top is the perfect cell's highest level, moved by r²SCAN's step from its k-point to the true top, and the gap of 6.5 eV is HSE06's by our DFT code.", "As the Fermi level rises through the gap, the defect's charge goes from +1 to 0, then −1. (+1/0) lies 2.93 eV above the valence-band top and 3.58 eV below the conduction-band bottom. (0/−1) lies 4.70 eV above the valence-band top and 1.80 eV below the conduction-band bottom.", "Counting from the valence-band top, the study from r²SCAN's energies, in the same gap, has (+1/0) at 3.44 eV; (0/−1) at 5.07 eV.", "At a charge of +1, it has 4 O at 1.72 Å, where Ge had 4 O at 1.74 Å. At a charge of 0, with one unpaired electron and 97% of the atoms' spin on one V, it has 4 O at 1.79 Å, where Ge had 4 O at 1.74 Å. At a charge of −1, with two unpaired electrons and 97% of the atoms' spin on one V, it has 4 O at 1.88 Å, where Ge had 4 O at 1.74 Å.", "HSE06 often makes so wide a gap too narrow, by a few tenths of an eV or, in the widest, by over 2 eV, so levels may lie further from one edge or both than is given, and one just inside the true gap may be missed."]}, "run_times": {"this_property": ["Our DFT code, r²SCAN single point (18 atoms, 50 k-points): 7 s on 4 vCPUs (AMD EPYC).", "Our DFT code, HSE06 single point with band energies (18 atoms, 36 k-points, bands at 1 k-point): 31 s on 16 vCPUs (AMD EPYC).", "Our DFT code, r²SCAN single point with band energies (18 atoms, 108 k-points, bands at 4 k-points): 14 s on 4 vCPUs (AMD EPYC).", "Our DFT code, r²SCAN DFPT Γ-point phonons, permittivity and Born charges with their ground state (18 atoms, 50 k-points, 50-point k-mesh for the density and further k-points of its own for the field's response): 34 s on 16 vCPUs (AMD EPYC).", "pydefect, finite-size charge corrections, 13 runs: 2 to 3 s each on 4 vCPUs, summing to 29 s.", "Its runs, timed or not, include those on the perfect crystal, and the semilocal search for the defect's structures."]}}